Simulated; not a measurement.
{"what": "The least recoil energy that knocks H off a surface, as in sputtering and in the ion step of plasma atomic layer etching", "surface": "Si(111), with one OH on each top Si atom", "kick": "It's given to the H atom, along the outward normal.", "series": "Other records change the material, its ending, the modifier, its coverage, the kicked atoms or the angle.", "method": "Born–Oppenheimer molecular dynamics in plane-wave PAW DFT, with r²SCAN in VASP, a cutoff of 400 eV and no dipole correction. It has a shifted 2×2 mesh, Gaussian smearing of 0.08 eV, whose free energy it follows, and the PAW files H, O and Si.", "search": "The kicked atoms are given one common velocity, and the rest start still, at 0 K. Velocity Verlet moves them on VASP's forces, with no thermostat and a time step that keeps each move under about 0.1 Å. As bonds stretch, the electrons are solved again from spin-polarised starts, and a lower state is taken. A trial near the threshold then goes back to about where that state became the lower. The energy that it still gains is added to the outward motion of the kicked atoms and their ligands. A trial ends once the leading atom has turned back, or has come clear, with whatever it carries, by 2.5 Å more than the covalent radii's sum and at least 4 Å, or by 0.8 Å less once it's over the whole slab and pulled by under 0.2 eV/Å. One that does neither in 1.6 ps or 700 steps, or that nears the slab's next image, counts as not leaving. One that is clear counts as leaving if it has energy to spare. That is its kinetic energy along the normal, less the binding that remains and the numerical drift of the total energy, of which a hot molecule, or one with atoms that weren't kicked, is charged only its rise's share. The binding comes from the slab and the fragment calculated apart, each neutral and as it stands. Kicks are tried until one that takes it off and one that doesn't lie within 6%. That assumes that a stronger kick never does less, which can fail where the atom runs into others or can take them with it. Where that seemed likely, a weaker kick was tried too.", "limits": "This is one site and one direction, and counts only the first flight. What leaves is taken to be neutral, and the electrons stay in their lowest state that was found. Their total spin is free to change, which a real flight may be too quick for, and would then cost more. There are no vibrations, which would spread the threshold, and no spin–orbit coupling, which would lower it for a heavy open-shell atom. It isn't the ion energy at which sputtering begins, since an ion passes on only part of its energy, and that has to be turned outwards.", "check_against_measurements": "Three thresholds in r²SCAN were checked against electron-beam damage. A threshold's largest part is the energy to free an atom, which was checked by 24 elements' cohesive energies, without zero-point or spin–orbit terms. In r²SCAN those are a mean of 0.36 eV (6%) off, and the differences between elements 0.51 eV (25%), of which 94% have the right sign. The three thresholds meet the marks that were set beforehand, but those differences miss theirs, of 20%, so a comparison between elemental solids is rough. Its bonds to other elements weren't checked.", "slab": "H₁₈O₉Si₅₄, over 115 Å². The slab was cut from the bulk crystal, with 3 bilayers and an H-capped back. The lowest bilayer and its H are held. The best arrangements from annealing with the learned potential PET-MAD-S were at most 0.01 eV lower in DFT. The full, ordered layer is an idealised ending. Its lattice is r²SCAN+rVV10's, from our DFT code. Its free atoms were relaxed in r²SCAN in VASP, to a largest force of 0.04 eV/Å.", "threshold_in_r²SCAN": {"eV": 5.25, "between_eV": [5.113, 5.394], "found": "as the middle of those two kicks, to within 2.7%", "the_H_leaves_just_above_it_as": "H", "ratio_to_the_frozen_removal_energy": 1.16}, "the_kicked_atoms": {"about": "In r²SCAN, before the kick. Bonds are judged by distance, up to 1.25 times the covalent radii's sum, but none is counted between a compound's cations, and only one for an H on a non-metal. Bader's charges scatter by about 0.1 e between like atoms, and divide a bond between the host's own atoms unreliably.", "kicked_mass_Da": 1.0, "depth_of_the_H_under_the_highest_atom_Å": 0.01, "bonds_to_the_rest_Å": {"H–O": [0.97]}, "Bader_charges_e": {"the_kicked_H": 0.65, "mean_of_the_atoms_that_hold_it": {"O": -1.46}}, "the_slab's_gap_on_these_k_points_eV": 1.33}, "frozen_removal_energy": {"about": "The energy to take the kicked atoms far away with every atom frozen, theirs and the slab's, as single points on the r²SCAN structure. The slab and the free atoms are each neutral, and each the lowest that a few starting spins led to. The other methods start from r²SCAN's electronic states, and only rVV10 has long-range dispersion. Nothing relaxes, so it's more than a desorption energy.", "eV": {"r²SCAN": 4.52, "r²SCAN+rVV10": 4.54, "PBEsol": 4.4, "RPBE": 4.12, "HSE06": 4.83}, "the_methods": "agree that it costs energy", "spread_eV": 0.71, "spread_%_of_r²SCAN's": 15.7, "moments_in_r²SCAN_μB": {"free H": 1, "the slab that is left": 0.38}, "note": "A level of the slab's is partly filled, by the smearing or at only some k-points, so its moment isn't an isolated vacancy's."}, "trials_in_r²SCAN": [{"kick_eV": 5.113, "outcome": "the H turned back", "after_fs": 15, "steps_calculated": 30, "highest_rise_Å": 1.34, "gained_by_changes_of_spin_state_eV": 0.03, "drift_of_the_total_energy_%_of_the_kick": 0.6}, {"kick_eV": 5.394, "outcome": "H leaves", "after_fs": 23, "steps_calculated": 44, "highest_rise_Å": 2.47, "kinetic_energy_along_the_normal_eV": 0.22, "binding_that_remains_eV": 0.03, "spare_eV": 0.14, "gained_by_changes_of_spin_state_eV": 0.04, "drift_of_the_total_energy_%_of_the_kick": 0.9}, {"kick_eV": 6.631, "outcome": "H leaves", "after_fs": 13, "steps_calculated": 40, "highest_rise_Å": 2.75, "kinetic_energy_along_the_normal_eV": 1.66, "binding_that_remains_eV": 0.02, "spare_eV": 1.61, "gained_by_changes_of_spin_state_eV": 0.03, "drift_of_the_total_energy_%_of_the_kick": 0.4}], "the_slowest_flight_that_left": {"about": "In r²SCAN, after the kick of 5.394 eV. The rise, the kinetic energy and the pull are along the normal, for the centre of mass of the kicked atoms with any ligands that hung on them, less any that have broken away. Their moment is that within the PAW spheres, which hold only part of it.", "columns": ["fs", "rise_Å", "kinetic_energy_eV", "the_cell's_potential_energy_eV", "pull_back_eV_per_Å", "moment_μB"], "rows": [[1.76, 0.53, 3.68, 1.61, 5.28, 0.0], [4.14, 1.02, 1.12, 3.73, 4.68, 0.0], [9.08, 1.5, 0.28, 4.53, 0.38, 0.33], [16.5, 2.02, 0.24, 4.23, 0.06, 0.38]], "hardest_pull_eV_per_Å": 5.48, "at_a_rise_of_Å": 0.7, "as_H_comes_clear": {"angle_from_the_normal_deg": 57, "kinetic_energy_of_its_sideways_motion_eV": 0.51, "kinetic_energy_of_the_slab_eV": 0.29, "largest_move_of_an_atom_of_the_slab_Å": 0.21}}, "least_energy_of_a_particle_that_could_give_the_kick": {"about": "By the kinematics of one elastic head-on collision, from the r²SCAN threshold. They hold only for one direct hit from behind the atom, as by an electron that has crossed a thin foil, and aren't thresholds for a plasma's ions.", "an_ion_eV": {"He": 8.17, "Ne": 29.0, "Ar": 54.7, "Kr": 112.0, "Xe": 174.0}, "an_electron_keV": 2.41}, "tests_of_the_method": {"The frozen removal energy in r²SCAN on a Γ-centred 3×3 mesh": {"eV": 4.46, "difference_eV": -0.06, "difference_%": -1.3}}, "structure": {"about": "In Å, with atoms counted from 0.", "cell": [[11.531, 0.0, 0.0], [-5.766, 9.986, 0.0], [0.0, 0.0, 24.7]], "symbols": ["Si", "Si", "Si", "Si", "Si", "Si", "Si", "Si", "Si", "Si", "Si", "Si", "Si", "Si", "Si", "Si", "Si", "Si", "Si", "Si", "Si", "Si", "Si", "Si", "Si", "Si", "Si", "Si", "Si", "Si", "Si", "Si", "Si", "Si", "Si", "Si", "Si", "Si", "Si", "Si", "Si", "Si", "Si", "Si", "Si", "Si", "Si", "Si", "Si", "Si", "Si", "Si", "Si", "Si", "H", "H", "H", "H", "H", "H", "H", "H", "H", "O", "H", "O", "H", "O", "H", "O", "H", "O", "H", "O", "H", "O", "H", "O", "H", "O", "H"], "positions": [[1.922, 7.767, 3.495], [5.766, 1.11, 3.495], [3.844, 4.438, 3.495], [5.766, 7.767, 3.495], [9.609, 1.11, 3.495], [7.687, 4.438, 3.495], [-1.922, 7.767, 3.495], [1.922, 1.11, 3.495], [0.0, 4.438, 3.495], [0.0, 6.658, 4.28], [3.844, 0.0, 4.28], [1.922, 3.329, 4.28], [3.844, 6.658, 4.28], [7.687, 0.0, 4.28], [5.766, 3.329, 4.28], [-3.844, 6.658, 4.28], [0.0, 0.0, 4.28], [-1.922, 3.329, 4.28], [3.844, 6.658, 6.628], [7.688, 0.0, 6.628], [5.766, 3.329, 6.629], [-3.843, 6.658, 6.628], [0.0, 0.001, 6.626], [-1.921, 3.329, 6.628], [0.0, 6.658, 6.629], [3.845, 0.001, 6.628], [1.922, 3.328, 6.628], [1.923, 5.547, 7.412], [0.001, 8.877, 7.414], [3.845, 2.219, 7.414], [5.767, 5.548, 7.414], [3.845, 8.876, 7.414], [7.689, 2.219, 7.411], [-1.921, 5.548, 7.413], [-3.842, 8.877, 7.411], [0.001, 2.219, 7.414], [5.767, 5.519, 9.768], [3.845, 8.847, 9.768], [7.689, 2.19, 9.763], [-1.921, 5.519, 9.766], [-3.842, 8.847, 9.764], [0.001, 2.189, 9.768], [1.923, 5.517, 9.764], [0.002, 8.847, 9.768], [3.845, 2.19, 9.768], [3.845, 4.402, 10.541], [1.924, 7.728, 10.541], [5.769, 1.073, 10.54], [7.689, 4.4, 10.54], [5.769, 7.731, 10.541], [9.61, 1.073, 10.541], [0.001, 4.402, 10.541], [-1.921, 7.731, 10.541], [1.924, 1.071, 10.541], [1.922, 7.768, 2.0], [5.765, 1.11, 2.0], [3.844, 4.439, 2.0], [5.765, 7.768, 2.0], [9.609, 1.11, 2.0], [7.687, 4.439, 2.0], [-1.922, 7.768, 2.0], [1.922, 1.11, 2.0], [0.0, 4.439, 2.0], [3.845, 4.291, 12.208], [3.849, 5.133, 12.683], [1.925, 7.609, 12.207], [1.934, 8.448, 12.686], [5.773, 0.962, 12.207], [5.791, 1.804, 12.681], [7.687, 4.281, 12.207], [7.69, 5.12, 12.686], [5.772, 7.62, 12.208], [5.789, 8.462, 12.682], [9.606, 0.962, 12.208], [9.606, 1.804, 12.683], [0.0, 4.29, 12.208], [0.004, 5.132, 12.683], [-1.924, 7.618, 12.208], [-1.929, 8.46, 12.683], [1.925, 0.951, 12.208], [1.935, 1.79, 12.688]], "held_atoms": [0, 1, 2, 3, 4, 5, 6, 7, 8, 9, 10, 11, 12, 13, 14, 15, 16, 17, 54, 55, 56, 57, 58, 59, 60, 61, 62], "kicked_atoms": [64], "direction_of_the_kick": [0, 0, 1], "moves_of_over_0.2_Å_by_the_end_of_the_trial_at_5.394_eV": {"Si 45": [-0.01, 0.03, 0.2], "H 64": [0.01, -2.12, 2.47]}}, "run_times": ["r²SCAN relaxation in VASP (81 atoms): 552 s on 32 vCPUs (AMD EPYC).", "single point in VASP (r²SCAN), 6 runs (80 to 81 atoms): 66 to 388 s each on 32 vCPUs (AMD EPYC).", "single points of a free atom or molecule in VASP, in several spin states (r²SCAN) (1 atoms): 19 s on 16 vCPUs (Intel Xeon).", "a leg of a r²SCAN trajectory in VASP, 7 runs (81 atoms): 812 to 4,631 s each on 32 vCPUs (AMD EPYC, Intel Xeon).", "single points in VASP (r²SCAN, r²SCAN+rVV10, PBEsol, RPBE), 2 runs (80 to 81 atoms): 159 to 401 s each on 32 vCPUs (AMD EPYC).", "single points of a free atom or molecule in VASP, in several spin states (r²SCAN, r²SCAN+rVV10, PBEsol, RPBE) (1 atoms): 44 s on 16 vCPUs (Intel Xeon).", "r²SCAN single point in VASP, with Bader's charges by critic2 (81 atoms): 179 s on 32 vCPUs (Intel Xeon).", "single points in VASP (r²SCAN, HSE06), 2 runs (80 to 81 atoms): 800 to 3,291 s each on 32 vCPUs (AMD EPYC).", "single points of a free atom or molecule in VASP, in several spin states (r²SCAN, HSE06) (1 atoms): 64 s on 16 vCPUs (AMD EPYC)."]}